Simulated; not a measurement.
{"formula": "CoMn2Te4", "space_group": "Fd-3m", "property": "band gap", "method": {"name": "HSE06, without phonons or spin–orbit coupling", "program": "dft", "known_error": "In our tests HSE06 left no gap in two magnets that are measured to have one of about 1 eV or more."}, "notes": ["The calculation keeps the crystal's symmetry, so it could miss a gap that needs orbitals or charges to order, or atoms to pair.", "The remaining notes are on the crystal's structure and ground state.", "r²SCAN can give a metal moments that are too large, or that the real one lacks, and can choose the wrong order."], "caution": "The crystal's structure or ground state is in some doubt; see the notes after the results.", "values": {"band_gap_eV": 0.0}, "structure": {"origin_choice": 2, "cell": {"a": 11.319}, "sites": [["Co", "8a", 0.125, 0.125, 0.125], ["Mn", "16d", 0.5, 0.5, 0.5], ["Te", "32e", 0.2541, 0.2541, 0.2541]], "relaxed_in": "r²SCAN", "starting_structure": "a calculated one from the Open Quantum Materials Database"}, "ground_state": {"method": "r²SCAN", "program": "dft", "energy_above_hull_meV_per_atom": 78, "band_gap_eV": 0.0, "band_gap_with_spin_orbit_eV": 0.0, "magnetic_order": "ferrimagnetic"}, "notes_on_the_results": {"notes": ["It isn't counted as a half-metal in HSE06: the minority spin has a gap of 0.96 eV, but the Fermi level lies at or beyond its lower edge.", "The remaining notes are on the crystal's structure and ground state.", "The Co and Mn ions lie on a symmetry axis and, by a rough count from the net moment, may have their d level partly filled, and no run started from a Jahn–Teller distortion that alternates from ion to ion. So r²SCAN could have missed a gap that needs such a distortion, or an order of the orbitals or charges."]}, "run_times": {"this_property": ["HSE06 single point with band energies (14 atoms, 4×4×4 k-mesh, bands at 3 k-points, spin-polarised): 2.5 min on 32 vCPUs (Intel Xeon).", "PBEsol+U single point, 2 runs (14 atoms, 2×2×2 k-mesh, spin-polarised): 8 to 9 s each on 4 vCPUs (Intel Xeon).", "PBEsol+U search for the lowest filling of the orbitals (14 atoms, 2×2×2 k-mesh, spin-polarised, light settings): 10 min on 4 vCPUs (Intel Xeon).", "HSE06 single point with band energies (14 atoms, 4×4×4 k-mesh, bands at 3 k-points, spin-polarised): 5.5 min on 32 vCPUs (Intel Xeon).", "Together these used 4.9 vCPU-hours."]}}